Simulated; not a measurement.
{"formula": "AgPd2AuO4", "space_group": "P2/m", "property": "orbital make-up of the electronic states", "method": {"name": "r²SCAN, with Löwdin's projections of the states", "program": "our DFT code", "known_error": "In our tests on 61 crystals, our DFT code and VASP agreed within 0.05 eV on a centre and 1 point on a share nine times in ten, but another choice of orbitals often changes a share by 10 to 60% of itself, and typically moves a centre by 0.1 eV, or by 0.3 for an early metal's d and 0.7 for a metal's p."}, "notes": ["Our DFT code projects the states on free atoms' orbitals, made orthogonal by Löwdin's method, and our own script averages over energy, so counts and shares are approximate.", "A shell's centre is the mean energy of the middle 80% of its filled states, over all its element's atoms, and its marks are the means around their 10% and 90% points. Its count includes its share of the bonds, so a formally empty shell has one too.", "What a shell has below the lowest energy that is counted, as in the 2s bands of N, O and F, is left out, so its count can be short.", "Energies are from the Fermi level, and states are counted down to −12 eV. A shell may have gaps between its marks, so its centre is a mean and needn't be a level. Weight in a distant band can pull a mark far out, and the centre too.", "Densities of states are of both spins, and are converged to about 5%, except beside narrow peaks and in dips. Those at the Fermi level are averaged over about 0.1 eV, so beside a steep edge they take in its tail.", "The rest of the states lies in shells that aren't named, such as most elements' outer s, or in no orbital, as between the atoms. Most metals' empty p shells aren't projected on, so their neighbours' counts and shares take in part of that weight.", "These states are calculated without spin–orbit coupling, which would split Au 5d.", "The remaining notes are on the crystal's structure and ground state.", "r²SCAN puts Cu's and Ag's filled d levels too high, so such a compound's gap is typically 0.8 to 1.5 eV too narrow, and can close."], "structure": {"cell": {"a": 6.331, "b": 3.031, "c": 6.332, "beta": 119.63}, "sites": [["Ag", "1a", 0, 0, 0], ["Pd", "1f", 0, 0.5, 0.5], ["Pd", "1g", 0.5, 0, 0.5], ["Au", "1d", 0.5, 0, 0], ["O", "2m", 0.1467, 0, 0.7406], ["O", "2n", 0.2574, 0.5, 0.3986]], "relaxed_in": "r²SCAN", "starting_structure": "a calculated one, made by putting other elements into a structure from the Materials Project or the Crystallography Open Database and relaxing it with the learned potential PET-OMat"}, "values": {"filled_shells": {"Ag 4d": {"electrons_per_atom": 9.8, "centre_eV": -2.98, "lower_mark_eV": -4.7, "upper_mark_eV": -1.6}, "Pd 4d": {"electrons_per_atom": 8.2, "centre_eV": -3.5, "lower_mark_eV": -7.1, "upper_mark_eV": -1.0}, "Au 5d": {"electrons_per_atom": 9.4, "centre_eV": -3.51, "lower_mark_eV": -6.1, "upper_mark_eV": -1.7}, "O 2p": {"electrons_per_atom": 4.9, "centre_eV": -4.79, "lower_mark_eV": -7.5, "upper_mark_eV": -1.3}}, "states_at_the_fermi_level_per_eV_per_atom": 0.069, "mean_states_per_eV_per_atom_in_ranges_from_the_fermi_level": {"−1.5 to 0 eV": 0.61, "−0.3 to 0 eV": 0.2, "0 to 0.3 eV": 0.091, "0 to 1.5 eV": 0.32}, "shares_at_the_fermi_level_percent": {"O 2p": 31, "Pd 4d": 30, "Au 5d": 19, "Ag 4d": 6, "the rest": 14}, "states_at_the_fermi_level_per_eV_per_atom_of_its_element": {"Ag 4d": 0.034, "Pd 4d": 0.083, "Au 5d": 0.11, "O 2p": 0.043}}, "ground_state": {"method": "r²SCAN", "program": "our DFT code", "energy_above_hull_meV_per_atom": 12, "magnetic_order": "none"}, "notes_on_the_results": {"notes": ["Within 1.5 eV of the Fermi level the density of states, per eV and atom and averaged over about 0.1 eV, is highest (0.96) at −0.90 eV. Within 1.5 eV of the Fermi level it is lowest (0.057) at +0.05 eV."]}, "run_times": {"this_property": ["Our DFT code, r²SCAN single point with density of states (8 atoms, 588 k-points, 3,168-point k-mesh for the density of states): 29 s on 16 vCPUs (AMD EPYC)."]}}